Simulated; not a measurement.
{"formula": "Ba2RuAuN", "space_group": "P4/mmm", "property": "plasma frequency and Fermi velocity", "method": {"name": "r²SCAN+rVV10", "program": "The DFT code and BoltzTraP2 26.3.1", "known_error": "In our tests on 28 metals, its plasma frequencies missed the measured ones by 13% in the median and were mostly too high, most of all in the magnets Fe and FeSn, at 1.7 and 2.6 times the measured."}, "notes": ["BoltzTraP2 interpolated the bands from 165 irreducible k-points. The sums over the Fermi surface are at 300 K, without spin–orbit coupling. The plasma frequency is Drude's, unscreened. All electrons are taken to have one mean free path λ, which isn't calculated. Correlations that make electrons heavier are left out."], "values": {"plasma_frequency_eV": 4.19, "rms_fermi_velocity_1e5_m_per_s": 6.47, "resistivity_times_mean_free_path_1e-16_ohm_m2": 19.0, "lowest_plasma_frequency_eV": 2.61, "highest_plasma_frequency_eV": 6.25, "resistivity_times_mean_free_path_along_best_axis_1e-16_ohm_m2": 9.19, "resistivity_times_mean_free_path_along_worst_axis_1e-16_ohm_m2": 40.5}, "structure": {"cell": {"a": 5.701, "c": 3.779}, "sites": [["Ba", "2e", 0, 0.5, 0.5], ["Ru", "1a", 0, 0, 0], ["Au", "1c", 0.5, 0.5, 0], ["N", "1b", 0, 0, 0.5]], "relaxed_in": "r²SCAN+rVV10", "starting_structure": "a calculated one from the Alexandria database"}, "ground_state": {"method": "r²SCAN+rVV10", "program": "dft", "energy_above_hull_meV_per_atom": 51, "magnetic_order": "none"}, "notes_on_the_results": {"notes": ["The plasma frequency is 2.61 eV in the ab plane and 6.25 along c, with a root mean square of 4.19. On their own k-mesh, these sums have 0.39 states per eV and atom at the Fermi level.", "The resistivity times λ is 40.5 × 10⁻¹⁶ Ω m² in the ab plane and 9.19 along c, with a harmonic mean of 19.0."]}, "run_times": {"this_property": ["r²SCAN+rVV10 single point with band energies, 2 runs (5 atoms, 350 k-points): 10 s (bands at 165 k-points) and 13 s (bands at 70 k-points) on 4 vCPUs (AMD EPYC).", "r²SCAN+rVV10 single point with band energies (5 atoms, 350 k-points, bands at 320 k-points): 10 s on 16 vCPUs (AMD EPYC).", "BoltzTraP2, band interpolation and Boltzmann transport, 2 runs (5 atoms, 5 bands): 6 s (70 irreducible k-points) and 6 s (165 irreducible k-points) on 4 vCPUs (AMD EPYC).", "Together these used 5.0 vCPU-minutes."]}}